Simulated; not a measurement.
{"formula": "LaScO3", "space_group": "Pnma", "property": "relaxed structure and ground state", "method": {"name": "revPBE", "program": "dft", "in_general": "The crystal is relaxed with density functional theory in a plane-wave PAW code, using revPBE, a GGA functional, with spin. DFT starts from a learned potential's guess (PET-MAD or PET-OMat) where that lies near the starting structure, and from the starting structure too where the guess goes far. A few collinear magnetic orders are tried wherever a moment survives, and the relaxation keeps the starting symmetry unless such an order lowers it. All this is at 0 K, for perfectly ordered crystals, without zero-point energy, spin–orbit coupling, a Hubbard U or long-range dispersion forces."}, "values": {"volume_Å3_per_atom": 13.8, "density_g_per_cm3": 5.58, "formation_energy_eV_per_atom": -3.349, "band_gap_eV": 3.92, "least_direct_gap_eV": 3.92, "magnetic_order": "none"}, "structure": {"cell": {"a": 5.873, "b": 8.203, "c": 5.728}, "sites": [["La", "4c", 0.0458, 0.25, 0.4878], ["Sc", "4a", 0, 0, 0], ["O", "4c", 0.4639, 0.25, 0.6025], ["O", "8d", 0.2031, 0.5546, 0.7034]], "relaxed_in": "revPBE", "starting_structure": "a measured one from the Crystallography Open Database", "before_relaxation": {"space_group": "Pnma", "cell": {"a": 5.791, "b": 8.095, "c": 5.68}, "sites": [["La", "4c", 0.0428, 0.25, 0.49], ["Sc", "4a", 0, 0, 0], ["O", "4c", 0.4723, 0.25, 0.5968], ["O", "8d", 0.2042, 0.5521, 0.7073]]}}, "measured": ["Measured at an unlisted temperature: a = 5.791 Å, b = 8.095 Å and c = 5.680 Å (Liferovich and Mitchell, Journal of Solid State Chemistry 177, 2188, 2004; COD 1532823). The relaxed volume is 3.6% larger. In the measured cell, the relaxed fractional coordinates put every atom within 0.06 Å of its measured place."], "notes_on_the_results": {"notes": ["Relaxed LaScO₃: space group Pnma, 20 atoms in the primitive cell, 13.80 Å³ per atom, 5.58 g/cm³", "Neighbours: La has 8 O at 2.40 to 2.94 Å [2 more O at 3.41 to 3.48 Å]. Sc has 6 O (2 at 2.12 and 4 at 2.14 Å) [ScO₆ octahedron]. O1 has 2 Sc at 2.14 Å (146° apart) and 2 La at 2.40 and 2.54 Å. O2 has 2 Sc at 2.12 and 2.14 Å (148° apart) and 3 La (1 at 2.43, 1 at 2.72 and 1 at 2.94 Å). The shortest La–Sc distance is 3.37 Å.", "Formation energy: −3.349 eV per atom, from double hcp La (space group P6_3/mmc), hcp Sc (space group P6_3/mmc, ferromagnetic in revPBE, unlike the real metal) and O₂ molecules.", "Magnetism: no moments survive from a start with parallel spins.", "Band gap (revPBE): 3.92 eV, direct, at Γ."]}, "run_times": {"this_calculation": ["revPBE single point, 2 runs (20 atoms): 8 s (36 k-points, spin-polarised) and 10 s (150 k-points) on 4 vCPUs (AMD EPYC).", "revPBE relaxation (20 atoms, 36 k-points, 7 steps): 11 s on 4 vCPUs (AMD EPYC).", "revPBE single point with band energies (20 atoms, 36 k-points, bands at 72 k-points): 15 s on 16 vCPUs (AMD EPYC).", "revPBE single point with band energies, 2 runs (20 atoms, 36 k-points): 9 s (bands at 15 k-points) and 11 s (bands at 19 k-points) on 4 vCPUs (AMD EPYC).", "Together these used 7.3 vCPU-minutes."]}}